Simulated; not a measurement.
{"formula": "Tl2AgBiCl6", "space_group": "P2_1/c", "property": "orbital make-up of the electronic states", "method": {"name": "r²SCAN+rVV10, with Löwdin's projections of the states", "program": "our DFT code", "known_error": "In our tests on 61 crystals, our DFT code and VASP agreed within 0.05 eV on a centre and 1 point on a share nine times in ten, but another choice of orbitals often changes a share by 10 to 60% of itself, and typically moves a centre by 0.1 eV, or by 0.3 for an early metal's d and 0.7 for a metal's p."}, "notes": ["Our DFT code projects the states on free atoms' orbitals, made orthogonal by Löwdin's method, and our own script averages over energy, so counts and shares are approximate.", "A shell's centre is the mean energy of the middle 80% of its filled states, over all its element's atoms, and its marks are the means around their 10% and 90% points. Its count includes its share of the bonds, so a formally empty shell has one too.", "Energies are from the valence-band top, and states are counted down to −12 eV, or −17 for Tl 6s, Tl 6p, Bi 6s, Bi 6p and Cl 3p. A shell may have gaps between its marks, so its centre is a mean and needn't be a level. Weight in a distant band can pull a mark far out, and the centre too.", "The shares of the highest filled and the lowest empty state are means over any states that are degenerate with them. Those within 0.3 eV can differ, since a flatter band nearby can outweigh that state.", "The rest of the states lies in shells that aren't named, such as most elements' outer s, or in no orbital, as between the atoms. Most metals' empty p shells aren't projected on, so their neighbours' counts and shares take in part of that weight.", "These states are calculated without spin–orbit coupling, which would split Bi 6p and Tl 6p.", "The remaining notes are on the crystal's structure and ground state.", "r²SCAN+rVV10 puts Cu's and Ag's filled d levels too high, so such a compound's gap is typically 1 to 2 eV too narrow, and can close.", "With spin–orbit coupling a gap in r²SCAN+rVV10 is usually too narrow, so it needn't be nearer the real one than the gap without."], "values": {"filled_shells": {"Tl 6s": {"electrons_per_atom": 2.0, "centre_eV": -3.69, "lower_mark_eV": -5.2, "upper_mark_eV": -1.2}, "Tl 6p": {"electrons_per_atom": 0.7, "centre_eV": null, "lower_mark_eV": null, "upper_mark_eV": -2.0}, "Ag 4d": {"electrons_per_atom": 9.9, "centre_eV": -2.09, "lower_mark_eV": -3.7, "upper_mark_eV": -0.7}, "Bi 6s": {"electrons_per_atom": 2.0, "centre_eV": -9.75, "lower_mark_eV": -13.7, "upper_mark_eV": -2.1}, "Bi 6p": {"electrons_per_atom": 1.8, "centre_eV": null, "lower_mark_eV": null, "upper_mark_eV": -2.2}, "Cl 3p": {"electrons_per_atom": 5.5, "centre_eV": -2.76, "lower_mark_eV": -4.7, "upper_mark_eV": -1.3}}, "shares_within_0.3_eV_of_the_valence_band_top_percent": {"Cl 3p": 53, "Ag 4d": 37, "Bi 6s": 7, "Tl 6s": 1, "Bi 6p": 1, "the rest": 1}, "shares_within_0.3_eV_of_the_conduction_band_bottom_percent": {"Bi 6p": 47, "Cl 3p": 13, "Tl 6p": 8, "the rest": 32}, "shares_of_the_highest_filled_state_percent": {"Cl 3p": 55, "Ag 4d": 36, "Bi 6s": 8, "the rest": 1}, "shares_of_the_lowest_empty_state_percent": {"Bi 6p": 47, "Cl 3p": 11, "Tl 6p": 7, "the rest": 35}}, "structure": {"cell": {"a": 7.018, "b": 7.658, "c": 12.489, "beta": 123.05}, "sites": [["Tl", "4e", 0.2174, 0.0829, 0.7502], ["Ag", "2a", 0, 0, 0], ["Bi", "2d", 0.5, 0, 0.5], ["Cl", "4e", 0.137, 0.1893, 0.4566], ["Cl", "4e", 0.2766, 0.693, 0.4593], ["Cl", "4e", 0.3403, 0.0138, 0.2477]], "relaxed_in": "r²SCAN+rVV10", "starting_structure": "a calculated one from the Alexandria database"}, "ground_state": {"method": "r²SCAN+rVV10", "program": "our DFT code", "energy_above_hull_meV_per_atom": 16, "magnetic_order": "none"}, "notes_on_the_results": {"notes": ["Part of Tl 6p lies far down, among the s bands, which pull its lower mark down to −15.3 eV, and can pull its centre too, which comes out at −5.62 eV, so neither is given as a value.", "Part of Bi 6p lies far down, among the s bands, which pull its lower mark down to −15.1 eV, and can pull its centre too, which comes out at −5.61 eV, so neither is given as a value."]}, "run_times": {"this_property": ["Our DFT code, r²SCAN+rVV10 single point with density of states (20 atoms, 48 k-points, 384-point k-mesh for the density of states): 1.9 min on 16 vCPUs (Intel Xeon)."]}}